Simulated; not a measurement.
{"what": "The least recoil energy that knocks HfF off a surface, as in sputtering and in the ion step of plasma atomic layer etching", "surface": "bare monoclinic HfO₂(-111), then modified (O replaced by 2 F: 1 in the cell, or 0.8 per nm²)", "kick": "It's given to the group HfF, led by its Hf, with ligands that it shared with its neighbours, along the outward normal. All its atoms get the same velocity, whereas a real collision usually hits one. Of a recoil of the Hf alone, only 90% would be the motion of the group as a whole, so its threshold could be quite different.", "series": "Other records change the material, its ending, the modifier, its coverage, the kicked atoms or the angle.", "method": "Born–Oppenheimer molecular dynamics in plane-wave PAW DFT, with r²SCAN in VASP, a cutoff of 400 eV and no dipole correction. It has Γ alone, Gaussian smearing of 0.08 eV, whose free energy it follows, and the PAW files F, Hf_pv and O.", "search": "The kicked atoms are given one common velocity, and the rest start still, at 0 K. Velocity Verlet moves them on VASP's forces, with no thermostat and a time step that keeps each move under about 0.1 Å. As bonds stretch, the electrons are solved again from spin-polarised starts, and a lower state is taken. A trial near the threshold then goes back to about where that state became the lower. The energy that it still gains is added to the outward motion of the kicked atoms and their ligands. A trial ends once the leading atom has turned back, or has come clear, with whatever it carries, by 2.5 Å more than the covalent radii's sum and at least 4 Å, or by 0.8 Å less once it's over the whole slab and pulled by under 0.2 eV/Å. One that does neither in 1.6 ps or 700 steps, or that nears the slab's next image, counts as not leaving. One that is clear counts as leaving if it has energy to spare. That is its kinetic energy along the normal, less the binding that remains and the numerical drift of the total energy, of which a hot molecule, or one with atoms that weren't kicked, is charged only its rise's share. The binding comes from the slab and the fragment calculated apart, each neutral and as it stands. Kicks are tried until one that takes it off and one that doesn't lie within 6%. That assumes that a stronger kick never does less, which can fail where the atom runs into others or can take them with it. Where that seemed likely, a weaker kick was tried too.", "limits": "This is one site and one direction, and counts only the first flight. What leaves is taken to be neutral, and the electrons stay in their lowest state that was found. Their total spin is free to change, which a real flight may be too quick for, and would then cost more. There are no vibrations, which would spread the threshold, and no spin–orbit coupling, which would lower it for a heavy open-shell atom. It isn't the ion energy at which sputtering begins, since an ion passes on only part of its energy, and that has to be turned outwards.", "check_against_measurements": "Three thresholds in r²SCAN were checked against electron-beam damage. A threshold's largest part is the energy to free an atom, which was checked by 24 elements' cohesive energies, without zero-point or spin–orbit terms. In r²SCAN those are a mean of 0.36 eV (6%) off, and the differences between elements 0.51 eV (25%), of which 94% have the right sign. The three thresholds meet the marks that were set beforehand, and those differences miss theirs, of 20%. Neither check has a surface of this sort, so it's unchecked.", "slab": "Hf₃₆F₂O₇₁, over 131 Å². The slab was cut from the bulk crystal, with 3 trilayers, of which the lowest is held. Its back is bare and relaxed. The modified layer is the lowest, in r²SCAN+rVV10 in our DFT code, of those that learned potentials proposed after 5,792 trial structures. A plasma leaves a layer that is less ordered, and often thicker. Its lattice is r²SCAN+rVV10's, from our DFT code. Its free atoms were relaxed in r²SCAN in VASP, to a largest force of 0.04 eV/Å.", "threshold_in_r²SCAN": {"eV": 18.4, "between_eV": [18.27, 19.28], "found": "where the spare energy vanishes, by interpolation", "the_Hf_leaves_just_above_it_as": "HfF₂O", "note": "After a kick of 18.27 eV, HfF₂O comes clear, but too slowly along the normal to get away. It then still has 0.9 eV of sideways motion, and wasn't followed further, so it might bounce off, and a kick under this threshold remove it in the end."}, "the_kicked_atoms": {"about": "In r²SCAN, before the kick. Bonds are judged by distance, up to 1.25 times the covalent radii's sum, but none is counted between a compound's cations, and only one for an H on a non-metal. Bader's charges scatter by about 0.1 e between like atoms.", "kicked_mass_Da": 197.5, "depth_of_the_Hf_under_the_highest_atom_Å": 1.23, "bonds_to_the_rest_Å": {"Hf–O": [2.0, 2.07, 2.13, 2.17, 2.18], "Hf–F": [2.78], "F–Hf": [2.13]}, "bonds_within_the_group_Å": {"Hf–F": [2.14]}, "in_the_way": "Going straight, a kicked Hf would pass 2.50 Å from F 107. They're 2.78 Å apart at rest, and their covalent radii sum to 2.32. That atom is carried off too.", "Bader_charges_e": {"the_kicked_Hf": 2.67, "the_whole_group": 1.91, "mean_of_the_atoms_that_hold_it": {"F": -0.76, "Hf": 2.64, "O": -1.3}}, "the_slab's_gap_on_these_k_points_eV": 4.59}, "frozen_removal_energy": {"about": "The energy to take the kicked atoms far away with every atom frozen, theirs and the slab's, as single points on the r²SCAN structure. The slab and the free atoms are each neutral, and each the lowest that a few starting spins led to. The other methods start from r²SCAN's electronic states, and only rVV10 has long-range dispersion. Nothing relaxes, so it's more than a desorption energy.", "eV": {"r²SCAN": 21.86, "r²SCAN+rVV10": 22.27, "PBEsol": 21.65, "RPBE": 19.09, "HSE06": 21.83}, "the_methods": "agree that it costs energy", "spread_eV": 3.18, "spread_%_of_r²SCAN's": 14.5, "moments_in_r²SCAN_μB": {"free HfF": 1, "the slab that is left": 3.0}}, "trials_in_r²SCAN": [{"kick_eV": 18.27, "outcome": "HfF₂O comes clear, but would fall back", "after_fs": 395, "steps_calculated": 153, "highest_rise_of_the_group's_centre_Å": 5.22, "binding_that_remains_eV": 0.18, "spare_eV": -0.09, "drift_of_the_total_energy_%_of_the_kick": 4.4}, {"kick_eV": 19.28, "outcome": "HfF₂O leaves", "after_fs": 356, "steps_calculated": 142, "highest_rise_of_the_group's_centre_Å": 5.72, "binding_that_remains_eV": 0.05, "spare_eV": 0.63, "drift_of_the_total_energy_%_of_the_kick": 3.4}, {"kick_eV": 23.55, "outcome": "HfF₂O leaves", "after_fs": 201, "steps_calculated": 99, "highest_rise_of_the_group's_centre_Å": 5.2, "kinetic_energy_along_the_normal_eV": 4.04, "binding_that_remains_eV": 0.27, "spare_eV": 3.49, "drift_of_the_total_energy_%_of_the_kick": 2.1}, {"kick_eV": 30.91, "outcome": "HfF₂O leaves", "after_fs": 125, "steps_calculated": 77, "highest_rise_of_the_group's_centre_Å": 4.49, "kinetic_energy_along_the_normal_eV": 9.01, "binding_that_remains_eV": 0.23, "spare_eV": 8.53, "drift_of_the_total_energy_%_of_the_kick": 1.3}], "the_slowest_flight_that_left": {"about": "In r²SCAN, after the kick of 19.28 eV. The rise, the kinetic energy and the pull are along the normal, for the centre of mass of the kicked atoms with any ligands that hung on them, less any that have broken away. Their moment is that within the PAW spheres, which hold only part of it.", "columns": ["fs", "rise_Å", "kinetic_energy_eV", "the_cell's_potential_energy_eV", "pull_back_eV_per_Å", "moment_μB"], "rows": [[13.57, 0.58, 16.95, 2.11, 6.39, 0.0], [24.88, 1.01, 13.95, 4.31, 7.07, 0.0], [39.9, 1.53, 10.35, 7.12, 6.79, 0.0], [56.87, 2.02, 6.98, 9.51, 6.96, 0.0], [79.72, 2.53, 3.56, 10.5, 6.02, 0.0], [109.13, 3.01, 2.34, 11.47, 3.64, 0.0], [146.69, 3.51, 1.94, 13.03, -0.43, 0.0], [186.24, 4.03, 1.62, 13.02, 0.82, 0.0], [226.66, 4.51, 1.19, 13.85, 1.65, 0.0], [275.3, 5.01, 1.07, 13.24, 1.69, 0.0], [327.47, 5.5, 1.05, 13.88, 3.12, 0.0]], "hardest_pull_eV_per_Å": 7.08, "at_a_rise_of_Å": 1.1, "as_HfF₂O_comes_clear": {"angle_from_the_normal_deg": 44, "kinetic_energy_of_its_sideways_motion_eV": 0.88, "kinetic_energy_of_its_rotation_and_vibration_eV": 1.63, "kinetic_energy_of_the_slab_eV": 2.44, "largest_move_of_an_atom_of_the_slab_Å": 1.28}}, "tests_of_the_method": {"The frozen removal energy in r²SCAN on a shifted 2×2 mesh": {"eV": 21.91, "difference_eV": 0.04, "difference_%": 0.2}}, "structure": {"about": "In Å, with atoms counted from 0.", "cell": [[11.87, 0.0, 0.0], [-4.945, 11.033, 0.0], [0.0, 0.0, 23.0]], "symbols": ["O", "O", "O", "O", "O", "O", "O", "O", "O", "Hf", "Hf", "Hf", "O", "O", "O", "Hf", "Hf", "Hf", "Hf", "Hf", "Hf", "O", "O", "O", "Hf", "Hf", "Hf", "O", "O", "O", "O", "O", "O", "O", "O", "O", "O", "O", "O", "O", "O", "O", "O", "O", "O", "Hf", "Hf", "Hf", "O", "O", "O", "Hf", "Hf", "Hf", "Hf", "Hf", "Hf", "O", "O", "O", "Hf", "Hf", "Hf", "O", "O", "O", "O", "O", "O", "O", "O", "O", "O", "O", "O", "O", "O", "O", "O", "O", "O", "Hf", "Hf", "Hf", "O", "O", "O", "Hf", "Hf", "Hf", "Hf", "Hf", "Hf", "O", "O", "O", "Hf", "Hf", "Hf", "O", "O", "O", "O", "O", "O", "O", "O", "F", "F"], "positions": [[-3.286, 10.529, 2.0], [2.319, 6.852, 2.0], [7.924, 3.174, 2.0], [4.985, 4.093, 2.448], [10.59, 0.416, 2.448], [-0.62, 7.771, 2.448], [4.385, 0.5, 2.553], [5.045, 7.855, 2.553], [-1.22, 4.177, 2.553], [-1.768, 9.662, 2.904], [3.837, 5.984, 2.904], [9.442, 2.306, 2.904], [2.559, 4.306, 2.949], [8.164, 0.628, 2.949], [-3.046, 7.983, 2.949], [3.79, 2.556, 3.16], [4.451, 9.911, 3.16], [-1.815, 6.234, 3.16], [0.645, 3.773, 3.445], [6.25, 0.095, 3.445], [6.91, 7.45, 3.445], [1.771, 1.988, 3.136], [2.431, 9.343, 3.136], [8.036, 5.665, 3.136], [0.579, 0.316, 3.425], [1.239, 7.671, 3.425], [6.844, 3.994, 3.425], [5.826, 2.098, 3.943], [6.486, 9.454, 3.943], [0.221, 5.776, 3.943], [0.09, 9.564, 4.154], [5.695, 5.886, 4.154], [-0.571, 2.208, 4.154], [-2.697, 10.416, 4.492], [2.908, 6.738, 4.492], [8.513, 3.06, 4.492], [3.738, 2.901, 5.114], [4.394, 10.26, 5.131], [-1.863, 6.575, 5.126], [1.03, 3.854, 5.49], [6.641, 0.176, 5.495], [7.298, 7.541, 5.49], [0.232, 0.272, 5.727], [0.897, 7.633, 5.73], [6.482, 3.944, 5.726], [5.503, 2.021, 6.034], [6.135, 9.391, 6.023], [-0.12, 5.703, 6.022], [4.217, 0.424, 6.165], [4.874, 7.793, 6.18], [-1.385, 4.111, 6.204], [0.376, 9.604, 6.267], [5.987, 5.925, 6.275], [-0.307, 2.253, 6.275], [-2.656, 10.877, 6.462], [2.943, 7.236, 6.495], [8.519, 3.532, 6.489], [-1.564, 9.027, 6.576], [4.052, 5.354, 6.598], [9.649, 1.677, 6.556], [2.779, 3.773, 6.701], [8.364, 0.111, 6.769], [-2.844, 7.426, 6.736], [1.759, 1.829, 7.036], [2.432, 9.212, 7.057], [8.038, 5.518, 7.02], [1.621, 5.611, 7.253], [7.229, 1.929, 7.267], [-3.983, 9.283, 7.266], [4.435, 2.813, 7.595], [5.185, 10.257, 7.635], [-1.075, 6.571, 7.626], [0.422, 10.126, 8.267], [6.059, 6.516, 8.247], [-0.234, 2.725, 8.306], [-2.37, 10.955, 8.576], [3.228, 7.257, 8.6], [8.901, 3.559, 8.568], [2.416, 3.687, 8.795], [8.045, 0.061, 8.868], [-3.164, 7.368, 8.822], [1.509, 1.724, 9.177], [2.098, 9.168, 9.327], [7.658, 5.457, 9.346], [0.287, 0.146, 9.636], [0.896, 7.48, 9.606], [6.388, 3.869, 9.171], [1.998, 5.686, 9.298], [7.627, 2.086, 9.449], [-3.578, 9.365, 9.307], [4.471, 3.269, 9.536], [5.17, 10.597, 9.593], [-1.113, 6.913, 9.58], [5.703, 1.562, 9.889], [6.405, 8.849, 9.867], [0.11, 5.118, 9.85], [-0.488, 10.865, 9.856], [5.09, 7.184, 9.827], [-1.315, 3.488, 9.81], [-1.705, 8.995, 10.17], [3.871, 5.287, 10.161], [9.711, 1.553, 10.092], [3.251, 1.696, 10.263], [3.953, 9.051, 10.28], [-2.299, 5.385, 10.231], [1.01, 9.99, 10.746], [6.553, 6.237, 10.744], [8.07, 3.247, 11.038], [0.396, 2.613, 10.759]], "held_atoms": [0, 1, 2, 3, 4, 5, 6, 7, 8, 9, 10, 11, 12, 13, 14, 15, 16, 17, 18, 19, 20, 21, 22, 23, 24, 25, 26, 27, 28, 29, 30, 31, 32, 33, 34, 35], "kicked_atoms": [98, 108], "direction_of_the_kick": [0, 0, 1], "moves_of_over_0.2_Å_by_the_end_of_the_trial_at_19.28_eV": {"O 44": [-0.02, -0.09, 0.23], "O 49": [0.03, 0.0, 0.2], "Hf 61": [0.06, -0.02, -0.21], "O 64": [0.1, 0.16, 0.15], "O 65": [0.18, 0.02, -0.47], "O 67": [0.08, -0.25, 0.02], "O 69": [0.19, 0.11, 0.03], "O 72": [-0.06, -0.18, 0.08], "O 73": [0.06, -0.6, 0.16], "O 74": [-0.2, -0.73, 0.09], "O 77": [-0.72, 0.13, 0.06], "O 79": [0.47, 0.34, 0.51], "O 80": [-0.1, -0.13, -0.17], "Hf 83": [-0.18, -0.31, 0.63], "O 84": [-0.04, -0.2, 0.32], "O 86": [-0.02, -0.39, 1.22], "Hf 88": [-0.26, -0.12, -0.19], "Hf 90": [-0.11, -0.17, 0.09], "Hf 91": [0.11, -0.27, -0.1], "Hf 92": [-0.13, -0.3, -0.07], "O 93": [-0.21, -0.27, -0.45], "O 94": [-0.12, -0.27, -0.61], "Hf 96": [-0.09, -0.24, 0.08], "Hf 97": [-0.1, -0.27, -0.04], "Hf 98": [-2.22, 1.05, 5.78], "O 99": [-0.11, -0.19, 0.01], "O 101": [0.06, 2.21, 5.74], "O 104": [-0.34, 0.22, 0.29], "O 106": [-0.28, 0.07, 0.25], "F 107": [-0.35, 0.8, 2.85], "F 108": [-3.19, 3.68, 5.2]}}, "run_times": ["r²SCAN relaxation in VASP (109 atoms): 504 s on 32 vCPUs (Intel Xeon).", "single point in VASP (r²SCAN), 8 runs (105 to 109 atoms): 157 to 1,458 s each on 32 vCPUs (AMD EPYC, Intel Xeon).", "single points of a free atom or molecule in VASP, in several spin states (r²SCAN), 5 runs (2 to 4 atoms): 131 to 324 s each on 16 vCPUs (AMD EPYC, Intel Xeon).", "a leg of a r²SCAN trajectory in VASP, 12 runs (109 atoms): 659 to 4,830 s each on 32 vCPUs (AMD EPYC, Intel Xeon).", "single points in VASP (r²SCAN, r²SCAN+rVV10, PBEsol, RPBE), 2 runs (107 to 109 atoms): 165 to 1,837 s each on 32 vCPUs (AMD EPYC).", "single points of a free atom or molecule in VASP, in several spin states (r²SCAN, r²SCAN+rVV10, PBEsol, RPBE) (2 atoms): 268 s on 16 vCPUs (AMD EPYC).", "r²SCAN single point in VASP, with Bader's charges by critic2 (109 atoms): 165 s on 32 vCPUs (Intel Xeon).", "single points in VASP (r²SCAN, HSE06), 2 runs (107 to 109 atoms): 910 to 1,996 s each on 32 vCPUs (AMD EPYC).", "single points of a free atom or molecule in VASP, in several spin states (r²SCAN, HSE06) (2 atoms): 221 s on 16 vCPUs (Intel Xeon)."]}